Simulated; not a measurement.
{"formula": "CaVSi2O6", "space_group": "C2/c", "property": "band gap", "method": {"name": "HSE06, without phonons or spin–orbit coupling", "program": "dft", "known_error": "In our tests on seven magnetic oxides of Ti or V, HSE06's gap was 0.9 to 2.2 eV wider than the measured one."}, "notes": ["Excitations within a partly filled d shell can absorb light far below this gap.", "Coordinates of k are in the reciprocal axes of the conventional cell.", "The remaining notes are on the crystal's structure and ground state.", "r²SCAN+U can choose the wrong magnetic order, or give one to a crystal that really has none."], "structure": {"cell": {"a": 9.926, "b": 9.01, "c": 5.236, "beta": 104.89}, "sites": [["Ca", "4e", 0, 0.2005, 0.25], ["V", "4e", 0, 0.5881, 0.25], ["Si", "8f", 0.2109, 0.0933, 0.7666], ["O", "8f", 0.1218, 0.4082, 0.1519], ["O", "8f", 0.1364, 0.2472, 0.6746], ["O", "8f", 0.1496, 0.02, 0.0068]], "relaxed_in": "r²SCAN+U (U = 1 eV on V)", "starting_structure": "a calculated one from the Materials Project"}, "values": {"band_gap_eV": 3.36, "gap_type": "indirect, but nearly direct", "valence_top_at": "zone-boundary point k = (0, 0, 0.5)", "conduction_bottom_at": "Γ", "least_direct_gap_eV": 3.37, "least_direct_gap_at": "Γ", "sizes_of_the_largest_moments_within_atomic_spheres_μB": {"V": 2.23}}, "ground_state": {"method": "r²SCAN+U", "program": "dft", "energy_above_hull_meV_per_atom": 0, "band_gap_eV": 2.5, "magnetic_order": "antiferromagnetic"}, "run_times": {"this_property": ["HSE06 single point with band energies (20 atoms, 36 k-points, bands at 4 k-points, spin-polarised): 74 s on 16 vCPUs (AMD EPYC)."]}}